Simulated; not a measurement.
{"formula": "LaNiRh4Sn2", "space_group": "R-3m", "property": "orbital make-up of the electronic states", "method": {"name": "r²SCAN, with Löwdin's projections of the states", "program": "our DFT code", "known_error": "In our tests on 61 crystals, our DFT code and VASP agreed within 0.05 eV on a centre and 1 point on a share nine times in ten, but another choice of orbitals often changes a share by 10 to 60% of itself, and typically moves a centre by 0.1 eV, or by 0.3 for an early metal's d and 0.7 for a metal's p."}, "notes": ["Our DFT code projects the states on free atoms' orbitals, made orthogonal by Löwdin's method, and our own script averages over energy, so counts and shares are approximate.", "A shell's centre is the mean energy of the middle 80% of its filled states, over all its element's atoms, and its marks are the means around their 10% and 90% points. Its count includes its share of the bonds, so a formally empty shell has one too.", "Energies are from the Fermi level, and states are counted down to −12 eV, or −17 for La 5d, Sn 5s and Sn 5p. A shell may have gaps between its marks, so its centre is a mean and needn't be a level. Weight in a distant band can pull a mark far out, and the centre too.", "Densities of states are of both spins, and are converged to about 5%, except beside narrow peaks and in dips. Those at the Fermi level are averaged over about 0.1 eV, so beside a steep edge they take in its tail.", "The rest of the states lies in shells that aren't named, such as most elements' outer s, or in no orbital, as between the atoms. Most metals' empty p shells aren't projected on, so their neighbours' counts and shares take in part of that weight.", "The d shell of La is wide enough to take in part of the neighbours' states, so its weight in the filled states and at the Fermi level can be too high.", "The f shell of La is empty in the free atom, so its count is mixed in from other states, and its weight in the filled states and at the Fermi level depends much on the projection.", "These states are calculated without spin–orbit coupling, which would split Sn 5p.", "The remaining notes are on the crystal's structure and ground state.", "r²SCAN can give a metal moments that are too large, or that the real one lacks, and can choose the wrong order."], "structure": {"cell": {"a": 4.396, "c": 25.546}, "sites": [["La", "3a", 0, 0, 0], ["Ni", "3b", 0, 0, 0.5], ["Rh", "6c", 0, 0, 0.1321], ["Rh", "6c", 0, 0, 0.4026], ["Sn", "6c", 0, 0, 0.2366]], "relaxed_in": "r²SCAN", "starting_structure": "a calculated one from the Alexandria database"}, "values": {"filled_shells": {"La 5d": {"electrons_per_atom": 2.1, "centre_eV": -2.34, "lower_mark_eV": -5.9, "upper_mark_eV": -0.4}, "La 4f": {"electrons_per_atom": 0.2, "centre_eV": -1.68, "lower_mark_eV": -3.8, "upper_mark_eV": -0.4}, "Ni 3d": {"electrons_per_atom": 8.7, "centre_eV": -1.89, "lower_mark_eV": -3.9, "upper_mark_eV": -0.6}, "Rh 4d": {"electrons_per_atom": 8.5, "centre_eV": -2.45, "lower_mark_eV": -4.4, "upper_mark_eV": -0.9}, "Sn 5s": {"electrons_per_atom": 1.3, "centre_eV": -8.38, "lower_mark_eV": -9.3, "upper_mark_eV": -4.0}, "Sn 5p": {"electrons_per_atom": 2.6, "centre_eV": -3.78, "lower_mark_eV": -5.6, "upper_mark_eV": -1.0}}, "states_at_the_fermi_level_per_eV_per_atom": 0.65, "mean_states_per_eV_per_atom_in_ranges_from_the_fermi_level": {"−1.5 to 0 eV": 1.24, "−0.3 to 0 eV": 0.59, "0 to 0.3 eV": 0.61, "0 to 1.5 eV": 0.56}, "shares_at_the_fermi_level_percent": {"Rh 4d": 39, "Ni 3d": 25, "La 5d": 14, "Sn 5p": 10, "Sn 5s": 1, "La 4f": 1, "the rest": 9}, "states_at_the_fermi_level_per_eV_per_atom_of_its_element": {"La 5d": 0.74, "La 4f": 0.06, "Ni 3d": 1.29, "Rh 4d": 0.5, "Sn 5s": 0.032, "Sn 5p": 0.25}}, "ground_state": {"method": "r²SCAN", "program": "our DFT code", "energy_above_hull_meV_per_atom": 64, "magnetic_order": "antiferromagnetic"}, "notes_on_the_results": {"notes": ["Within 1.5 eV of the Fermi level the density of states, per eV and atom and averaged over about 0.1 eV, is highest (2.40) at −1.40 eV. It stays above half of that from −2.63 to −0.78 eV, which reaches beyond those 1.5 eV. Within 1.5 eV of the Fermi level it is lowest (0.36) at +1.05 eV."]}, "run_times": {"this_property": ["Our DFT code, r²SCAN single point with density of states (16 atoms, 9×9×9 k-mesh, 17×17×17 k-mesh for the density of states, spin-polarised): 2.6 min on 16 vCPUs (AMD EPYC)."]}}